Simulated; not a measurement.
{"formula": "La2NiGa12", "space_group": "P4/nbm", "property": "phonon spectrum", "method": {"name": "harmonic phonons by finite displacements in r²SCAN", "program": "Our DFT code for the forces and phonopy 4.13 for the interpolation, with our own scripts for the force constants and sums", "known_error": "In our tests of r²SCAN, 11 of 136 crystals with a measured structure had an imaginary mode, and in 7 crystals whose lowest mode was at 20i to 73i cm⁻¹, VASP's lay within 9 cm⁻¹ of it."}, "notes": ["The force constants are from frozen waves at 6 distinct wavevectors, on a superlattice that is at least 12 Å across.", "The electrons are smeared by 0.15 eV, which weakens any anomaly that comes from the Fermi surface.", "The zone's boundary is listed only where a wave doubles the cell.", "The k-points can move a metal's low modes far: in our tests a denser mesh raised one by half in one metal, and made a large imaginary one real in another.", "A negative frequency is an imaginary one.", "Wavevectors q are in the reciprocal axes of the conventional cell."], "caution": "Some of these results are doubtful; see the notes after them.", "values": {"has_imaginary_modes": null, "highest_frequency_cm-1": 253, "optical_frequencies_at_gamma_cm-1": [-27, -19, -19, 32, 32, 33, 35, 49, 49, 61, 61, 61, 67, 67, 77, 78, 82, 82, 88, 90, 94, 94, 95, 103, 104, 104, 104, 104, 111, 113, 113, 115, 115, 117, 117, 119, 119, 120, 122, 122, 125, 125, 127, 127, 129, 130, 131, 134, 141, 151, 151, 158, 158, 167, 167, 167, 184, 186, 188, 188, 189, 189, 191, 191, 192, 192, 192, 192, 195, 196, 196, 199, 206, 213, 216, 218, 218, 223, 230, 230, 238, 239, 241, 241, 245, 248, 253], "frequencies_at_zone_boundary_cm-1": {"Z": [-27, -18, -18, 26, 26, 28, 29, 29, 33, 39, 39, 54, 57, 60, 64, 64, 66, 66, 69, 82, 82, 87, 88, 94, 94, 96, 103, 103, 105, 105, 108, 110, 113, 113, 114, 115, 115, 117, 117, 119, 119, 122, 122, 125, 127, 127, 129, 129, 131, 131, 144, 150, 150, 151, 152, 157, 157, 167, 167, 185, 188, 188, 189, 189, 189, 190, 190, 190, 192, 192, 192, 192, 196, 196, 197, 206, 216, 218, 218, 222, 223, 225, 230, 230, 241, 241, 245, 247, 247, 252], "M": [-18, -18, 30, 30, 51, 51, 60, 60, 62, 62, 67, 67, 74, 74, 76, 76, 82, 82, 83, 83, 86, 86, 87, 87, 92, 92, 93, 93, 99, 99, 105, 105, 107, 107, 114, 114, 116, 116, 122, 122, 130, 130, 134, 134, 139, 139, 141, 141, 147, 147, 151, 151, 153, 153, 170, 170, 176, 176, 178, 178, 184, 184, 185, 185, 186, 186, 188, 188, 189, 189, 189, 189, 190, 190, 197, 197, 215, 215, 227, 227, 228, 228, 230, 230, 236, 236, 239, 239, 246, 246], "X": [-16, -16, 24, 24, 42, 42, 56, 56, 63, 63, 65, 65, 72, 72, 78, 78, 78, 78, 85, 85, 86, 86, 93, 93, 96, 96, 96, 96, 107, 107, 107, 107, 110, 110, 114, 114, 115, 115, 121, 121, 125, 125, 125, 125, 127, 127, 130, 130, 133, 133, 139, 139, 143, 143, 169, 169, 172, 172, 176, 176, 177, 177, 180, 180, 182, 182, 192, 192, 192, 192, 194, 194, 198, 198, 200, 200, 212, 212, 226, 226, 230, 230, 233, 233, 237, 237, 240, 240, 248, 248], "A": [-14, -14, 30, 30, 51, 51, 60, 60, 61, 61, 66, 66, 76, 76, 76, 76, 82, 82, 83, 83, 86, 86, 87, 87, 92, 92, 92, 92, 99, 99, 105, 105, 110, 110, 111, 111, 115, 115, 123, 123, 128, 128, 134, 134, 139, 139, 141, 141, 147, 147, 151, 151, 153, 153, 169, 169, 177, 177, 178, 178, 182, 182, 186, 186, 186, 186, 187, 187, 189, 189, 190, 190, 190, 190, 197, 197, 215, 215, 227, 227, 228, 228, 230, 230, 234, 234, 241, 241, 246, 246], "R": [-13, -13, 23, 23, 42, 42, 56, 56, 63, 63, 63, 63, 72, 72, 76, 76, 82, 82, 83, 83, 86, 86, 93, 93, 96, 96, 102, 102, 103, 103, 109, 109, 112, 112, 114, 114, 115, 115, 119, 119, 122, 122, 125, 125, 126, 126, 129, 129, 133, 133, 136, 136, 154, 154, 157, 157, 176, 176, 176, 176, 180, 180, 180, 180, 181, 181, 192, 192, 193, 193, 193, 193, 198, 198, 201, 201, 211, 211, 226, 226, 231, 231, 233, 233, 235, 235, 243, 243, 247, 247]}, "dispersion_cm-1": {"(ζ, 0, 0)": {"ζ = 0": [-27, -19, -19, 0, 0, 0, 32, 32, 33, 35, 49, 49, 61, 61, 61, 67, 67, 77, 78, 82, 82, 88, 90, 94, 94, 95, 103, 104, 104, 104, 104, 111, 113, 113, 115, 115, 117, 117, 119, 119, 120, 122, 122, 125, 125, 127, 127, 129, 130, 131, 134, 141, 151, 151, 158, 158, 167, 167, 167, 184, 186, 188, 188, 189, 189, 191, 191, 192, 192, 192, 192, 195, 196, 196, 199, 206, 213, 216, 218, 218, 223, 230, 230, 238, 239, 241, 241, 245, 248, 253], "ζ = 1/4*": [-23, -11, -6, 25, 31, 35, 36, 44, 47, 57, 59, 61, 62, 65, 73, 73, 74, 75, 77, 84, 88, 93, 94, 94, 96, 98, 99, 101, 102, 102, 106, 107, 107, 112, 113, 114, 114, 115, 118, 118, 120, 121, 121, 127, 129, 129, 132, 133, 133, 134, 135, 136, 150, 153, 162, 164, 167, 168, 170, 171, 181, 185, 187, 187, 188, 188, 189, 190, 192, 193, 193, 195, 195, 198, 203, 204, 210, 213, 223, 224, 225, 228, 231, 238, 238, 239, 239, 243, 248, 251], "ζ = 1/2": [-16, -16, 24, 24, 42, 42, 56, 56, 63, 63, 65, 65, 72, 72, 78, 78, 78, 78, 85, 85, 86, 86, 93, 93, 96, 96, 96, 96, 107, 107, 107, 107, 110, 110, 114, 114, 115, 115, 121, 121, 125, 125, 125, 125, 127, 127, 130, 130, 133, 133, 139, 139, 143, 143, 169, 169, 172, 172, 176, 176, 177, 177, 180, 180, 182, 182, 192, 192, 192, 192, 194, 194, 198, 198, 200, 200, 212, 212, 226, 226, 230, 230, 233, 233, 237, 237, 240, 240, 248, 248]}, "(ζ, ζ, 0)": {"ζ = 0": [-27, -19, -19, 0, 0, 0, 32, 32, 33, 35, 49, 49, 61, 61, 61, 67, 67, 77, 78, 82, 82, 88, 90, 94, 94, 95, 103, 104, 104, 104, 104, 111, 113, 113, 115, 115, 117, 117, 119, 119, 120, 122, 122, 125, 125, 127, 127, 129, 130, 131, 134, 141, 151, 151, 158, 158, 167, 167, 167, 184, 186, 188, 188, 189, 189, 191, 191, 192, 192, 192, 192, 195, 196, 196, 199, 206, 213, 216, 218, 218, 223, 230, 230, 238, 239, 241, 241, 245, 248, 253], "ζ = 1/4*": [-21, -15, 16, 33, 35, 42, 50, 51, 51, 61, 63, 64, 66, 70, 73, 75, 77, 80, 83, 86, 86, 93, 93, 94, 94, 95, 99, 101, 102, 102, 104, 107, 110, 110, 111, 112, 114, 115, 118, 119, 121, 121, 124, 127, 129, 130, 134, 137, 138, 140, 140, 140, 152, 153, 163, 168, 169, 170, 173, 174, 178, 183, 186, 186, 186, 188, 189, 190, 191, 191, 192, 192, 195, 198, 201, 204, 208, 217, 222, 224, 228, 230, 230, 236, 237, 238, 239, 242, 247, 249], "ζ = 1/2": [-18, -18, 30, 30, 51, 51, 60, 60, 62, 62, 67, 67, 74, 74, 76, 76, 82, 82, 83, 83, 86, 86, 87, 87, 92, 92, 93, 93, 99, 99, 105, 105, 107, 107, 114, 114, 116, 116, 122, 122, 130, 130, 134, 134, 139, 139, 141, 141, 147, 147, 151, 151, 153, 153, 170, 170, 176, 176, 178, 178, 184, 184, 185, 185, 186, 186, 188, 188, 189, 189, 189, 189, 190, 190, 197, 197, 215, 215, 227, 227, 228, 228, 230, 230, 236, 236, 239, 239, 246, 246]}, "(0, 0, ζ)": {"ζ = 0": [-27, -19, -19, 0, 0, 0, 32, 32, 33, 35, 49, 49, 61, 61, 61, 67, 67, 77, 78, 82, 82, 88, 90, 94, 94, 95, 103, 104, 104, 104, 104, 111, 113, 113, 115, 115, 117, 117, 119, 119, 120, 122, 122, 125, 125, 127, 127, 129, 130, 131, 134, 141, 151, 151, 158, 158, 167, 167, 167, 184, 186, 188, 188, 189, 189, 191, 191, 192, 192, 192, 192, 195, 196, 196, 199, 206, 213, 216, 218, 218, 223, 230, 230, 238, 239, 241, 241, 245, 248, 253], "ζ = 1/4*": [-27, -19, -19, 15, 15, 24, 31, 31, 33, 37, 45, 45, 60, 63, 63, 67, 67, 71, 78, 82, 82, 84, 88, 94, 94, 95, 104, 104, 105, 105, 106, 111, 113, 113, 115, 115, 116, 117, 117, 119, 119, 122, 122, 125, 127, 127, 128, 129, 131, 131, 138, 143, 151, 151, 157, 157, 163, 167, 167, 185, 186, 188, 188, 189, 189, 191, 191, 192, 192, 192, 192, 193, 196, 196, 198, 206, 216, 217, 218, 218, 223, 230, 230, 232, 241, 241, 243, 246, 248, 252], "ζ = 1/2": [-27, -18, -18, 26, 26, 28, 29, 29, 33, 39, 39, 54, 57, 60, 64, 64, 66, 66, 69, 82, 82, 87, 88, 94, 94, 96, 103, 103, 105, 105, 108, 110, 113, 113, 114, 115, 115, 117, 117, 119, 119, 122, 122, 125, 127, 127, 129, 129, 131, 131, 144, 150, 150, 151, 152, 157, 157, 167, 167, 185, 188, 188, 189, 189, 189, 190, 190, 190, 192, 192, 192, 192, 196, 196, 197, 206, 216, 218, 218, 222, 223, 225, 230, 230, 241, 241, 245, 247, 247, 252]}}, "density_of_states": {"bin_width_cm-1": 20, "percent_of_modes": [1, 3, 5, 9, 11, 14, 11, 5, 7, 16, 4, 9, 4], "percent_imaginary": 2.3}, "mean_frequency_cm-1": null, "zero_point_energy_meV_per_atom": null, "vibrational_entropy_J_per_K_mol_atoms": null, "isochoric_heat_capacity_J_per_K_mol_atoms": null}, "structure": {"origin_choice": 2, "cell": {"a": 6.066, "c": 15.443}, "sites": [["La", "4h", 0.75, 0.25, 0.2427], ["Ni", "2c", 0.75, 0.25, 0], ["Ga", "4g", 0.25, 0.25, 0.1795], ["Ga", "4g", 0.25, 0.25, 0.3394], ["Ga", "8m", 0.0003, 0.9997, 0.0823], ["Ga", "8m", 0.0643, 0.9357, 0.5724]], "relaxed_in": "r²SCAN", "starting_structure": "a measured one from the Crystallography Open Database"}, "ground_state": {"method": "r²SCAN", "program": "our DFT code", "energy_above_hull_meV_per_atom": 2, "magnetic_order": "none"}, "notes_on_the_results": {"notes": ["The k-mesh stands for a supercell 46 Å across, and not the 48 or more that we aim at in a metal, to keep within our limits on one calculation's memory and time. The softest waves were calculated again with more k-points. One more wave was calculated, where the interpolation was imaginary. One further wave was calculated apart, and the interpolation doesn't use it.", "It isn't settled whether any mode is imaginary. The lowest calculated mode is 30i cm⁻¹ at q = (0, 0, 1/3). That mode's stiffness is within the calculation's noise of zero. It has 100% of its kinetic energy on Ga, and moves the atoms mostly perpendicular to c. Ga moves furthest.", "The sums over the modes don't count as values, since they need every mode to be real, which is in doubt. With every imaginary mode, which is 2.3% of all, taken as a real one of the same size, the sums over the zone give a mean frequency of 138 cm⁻¹, a zero-point energy of 25.6 meV per atom, and at 298 K an entropy of 39.4 and a heat capacity of 23.9 J/(K·mol of atoms).", "The dispersion's lines are in the reciprocal axes of the conventional cell, and run from Γ up to the wave that doubles the primitive cell. A point with * is interpolated, which is least sure for the lowest branches, and can make a real mode imaginary. Here the interpolation may well make the lowest modes too soft."]}, "run_times": {"this_property": ["Our DFT code, r²SCAN single point, 149 runs: from 30 s (30 atoms, 128 k-points) to 24 min (120 atoms, 49 k-points) on 16 vCPUs (Intel Xeon), summing to 18 h.", "Our DFT code, r²SCAN single point, 8 runs (120 atoms, 81 k-points): 13 to 20 min each on 32 vCPUs (Intel Xeon), summing to 2.0 h.", "phonopy, phonon spectrum and thermal properties from given force constants (30 atoms): 2 s on 4 vCPUs (AMD EPYC).", "phonopy, phonon density of states from given force constants (30 atoms): 2 s on 4 vCPUs (AMD EPYC).", "phonopy, phonon dispersion from given force constants (30 atoms): 2 s on 4 vCPUs (AMD EPYC).", "Together these used 358 vCPU-hours."]}}